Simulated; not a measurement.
{"formula": "HfNiCuAl", "space_group": "P-6m2", "property": "electric field gradients and quadrupole couplings", "method": {"name": "r²SCAN", "program": "our DFT code", "known_error": "In our tests on 74 crystals, 83 quadrupole couplings of various elements lay typically 10% from the measured ones, and within 25% four times in five, though small ones can be far off."}, "notes": ["The gradients are for atoms at rest. Vzz is the tensor's principal value of largest size. A coupling is the size of eQVzz/h, for the isotope's tabulated quadrupole moment Q (Stone, IAEA, INDC(NDS)-0833, 2021). A site's number counts its element's sites in the structure's order.", "Spin–orbit coupling is left out, which can move the gradients at and beside Hf. In our tests it moved some heavy elements' by next to nothing, and Bi's in Bi₂Se₃ by over half.", "The gradient at Ni is less sure than the known error says. In our repeats of gradients over 0.3 × 10²¹ V/m² that passed our other checks, our DFT code's and VASP's sizes differed by over a quarter at 17 of 48 sites of Ni and 12 of 44 of Ir, against 4% of all others."], "caution": "Some of these results are doubtful; see the notes after them.", "values": {"sites": {"Hf1": {"Vzz_1e21_V_per_m2": -21.5, "asymmetry": 0.0, "isotope": "177Hf", "quadrupole_coupling_size_MHz": 1749, "highest_NQR_line_MHz": 375}, "Hf2": {"Vzz_1e21_V_per_m2": -11.0, "asymmetry": 0.0, "isotope": "177Hf", "quadrupole_coupling_size_MHz": 900, "highest_NQR_line_MHz": 193}, "Ni": {"Vzz_1e21_V_per_m2": -0.6, "asymmetry": 0.0, "isotope": "61Ni", "quadrupole_coupling_size_MHz": 2.34, "highest_NQR_line_MHz": 1.17}, "Cu": {"Vzz_1e21_V_per_m2": -0.31, "asymmetry": 0.0, "Vzz_axis": "along c (along its bonds to Cu and Hf)", "isotope": "63Cu", "quadrupole_coupling_size_MHz": 1.66, "highest_NQR_line_MHz": 0.831}, "Al": {"Vzz_1e21_V_per_m2": 3.82, "asymmetry": 0.0, "isotope": "27Al", "quadrupole_coupling_size_MHz": 13.5, "highest_NQR_line_MHz": 4.06}}}, "structure": {"cell": {"a": 4.118, "c": 7.943}, "sites": [["Hf", "1a", 0, 0, 0], ["Hf", "1d", "1/3", "2/3", 0.5], ["Ni", "2g", 0, 0, 0.3315], ["Cu", "2h", "1/3", "2/3", 0.1628], ["Al", "2i", "2/3", "1/3", 0.2574]], "relaxed_in": "r²SCAN", "starting_structure": "a calculated one from the Open Quantum Materials Database"}, "ground_state": {"method": "r²SCAN", "program": "our DFT code", "energy_above_hull_meV_per_atom": 18, "magnetic_order": "none"}, "notes_on_the_results": {"notes": ["At Cu, a coarser mesh of k-points changes the gradient by 8%.", "By Löwdin's projections, Cu's d orbitals hold 9.64 electrons, and dxy + dx²−y² − (dxz + dyz)/2 − dz² is +0.01, with z along the axis of Vzz. These counts move charge from anions to cations, so they compare only between sites with like neighbours, and to about 0.03 electron. A positive imbalance makes Vzz more positive, but uneven p orbitals, which aren't counted, often outweigh it.", "At Hf1, Hf2, Ni and Al, a coarser mesh of k-points may change the gradient by up to a quarter, or by 0.04 × 10²¹ V/m² where it is small.", "The remaining notes are on the crystal's structure and ground state.", "Another structure of this formula, one from Alexandria in space group F-43m, lies 6 meV per atom below the crystal."]}, "run_times": {"this_property": ["Our DFT code, r²SCAN single point with electric field gradients (8 atoms, 4,400 k-points): 18 s on 16 vCPUs (AMD EPYC).", "Our DFT code, r²SCAN single point with electric field gradients (8 atoms, 2,048 k-points): 37 s on 4 vCPUs (AMD EPYC).", "Our DFT code, r²SCAN single point (8 atoms, 1,008 k-points): 24 s on 4 vCPUs (AMD EPYC).", "Together these used 8.9 vCPU-minutes."]}}